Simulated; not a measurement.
{"formula": "Sc4Zr3O12", "space_group": "P1", "property": "orbital make-up of the electronic states", "method": {"name": "r²SCAN, with Löwdin's projections of the states", "program": "our DFT code", "known_error": "In our tests on 61 crystals, our DFT code and VASP agreed within 0.05 eV on a centre and 1 point on a share nine times in ten, but another choice of orbitals often changes a share by 10 to 60% of itself, and typically moves a centre by 0.1 eV, or by 0.3 for an early metal's d and 0.7 for a metal's p."}, "notes": ["Our DFT code projects the states on free atoms' orbitals, made orthogonal by Löwdin's method, and our own script averages over energy, so counts and shares are approximate.", "A shell's centre is the mean energy of the middle 80% of its filled states, over all its element's atoms, and its marks are the means around their 10% and 90% points. Its count includes its share of the bonds, so a formally empty shell has one too.", "What a shell has below the lowest energy that is counted, as in the 2s bands of N, O and F, is left out, so its count can be short.", "Energies are from the valence-band top, and states are counted down to −12 eV. A shell may have gaps between its marks, so its centre is a mean and needn't be a level. Weight in a distant band can pull a mark far out, and the centre too.", "The shares of the highest filled and the lowest empty state are means over any states that are degenerate with them. Those within 0.3 eV can differ, since a flatter band nearby can outweigh that state.", "The rest of the states lies in shells that aren't named, such as most elements' outer s, or in no orbital, as between the atoms. Most metals' empty p shells aren't projected on, so their neighbours' counts and shares take in part of that weight.", "The d shell of Sc is wide enough to take in part of the neighbours' states, so its weight in the filled states can be too high.", "The remaining notes are on the crystal's structure and ground state.", "The gap in r²SCAN is typically 20 to 30% too narrow, by our tests."], "values": {"filled_shells": {"Sc 3d": {"electrons_per_atom": 1.2, "centre_eV": -2.44, "lower_mark_eV": -3.8, "upper_mark_eV": -0.9}, "Zr 4d": {"electrons_per_atom": 1.7, "centre_eV": -3.06, "lower_mark_eV": -4.0, "upper_mark_eV": -1.3}, "O 2p": {"electrons_per_atom": 5.0, "centre_eV": -1.99, "lower_mark_eV": -3.7, "upper_mark_eV": -0.4}}, "shares_within_0.3_eV_of_the_valence_band_top_percent": {"O 2p": 95, "Sc 3d": 2, "Zr 4d": 1, "the rest": 2}, "shares_within_0.3_eV_of_the_conduction_band_bottom_percent": {"Zr 4d": 49, "Sc 3d": 39, "O 2p": 9, "the rest": 3}, "shares_of_the_highest_filled_state_percent": {"O 2p": 96, "Sc 3d": 2, "Zr 4d": 1, "the rest": 2}, "shares_of_the_lowest_empty_state_percent": {"Sc 3d": 44, "Zr 4d": 42, "O 2p": 10, "the rest": 4}}, "structure": {"cell": {"a": 6.148, "b": 6.172, "c": 12.327, "alpha": 99.58, "beta": 99.46, "gamma": 99.53}, "sites": [["Sc", "1a", 0, 0, 0], ["Sc", "1a", -0.0036, 1.0004, 0.4964], ["Sc", "1a", 0.2786, 0.214, 0.3143], ["Sc", "1a", 0.4565, 0.7519, 0.9606], ["Sc", "1a", 0.5304, 0.2878, 0.0876], ["Sc", "1a", 0.5275, 0.2788, 0.5841], ["Sc", "1a", 0.7449, 0.9214, 0.7268], ["Sc", "1a", 0.816, 0.4629, 0.3524], ["Zr", "1a", 0.1322, 0.5998, 0.6533], ["Zr", "1a", 0.1349, 0.6007, 0.1558], ["Zr", "1a", 0.2754, 0.2128, 0.8136], ["Zr", "1a", 0.4465, 0.7428, 0.4632], ["Zr", "1a", 0.7478, 0.9195, 0.2256], ["Zr", "1a", 0.8236, 0.4719, 0.8517], ["O", "1a", 0.0364, 0.6647, 0.9961], ["O", "1a", 0.0547, 0.667, 0.4943], ["O", "1a", 0.0765, 0.9292, 0.2027], ["O", "1a", 0.08, 0.9204, 0.7092], ["O", "1a", 0.1988, 0.286, 0.1084], ["O", "1a", 0.1977, 0.2773, 0.617], ["O", "1a", 0.2158, 0.5406, 0.8192], ["O", "1a", 0.2352, 0.5471, 0.3163], ["O", "1a", 0.3167, 0.0249, 0.4445], ["O", "1a", 0.3166, 0.0271, 0.9418], ["O", "1a", 0.4545, 0.7101, 0.1262], ["O", "1a", 0.4558, 0.7009, 0.6283], ["O", "1a", 0.5606, 0.1808, 0.2462], ["O", "1a", 0.5592, 0.1841, 0.7476], ["O", "1a", 0.559, 0.4283, 0.4488], ["O", "1a", 0.5593, 0.4272, 0.9443], ["O", "1a", 0.707, 0.7851, 0.3674], ["O", "1a", 0.7129, 0.7837, 0.8648], ["O", "1a", 0.7196, 0.0301, 0.0673], ["O", "1a", 0.7156, 0.0203, 0.5669], ["O", "1a", 0.811, 0.5082, 0.6855], ["O", "1a", 0.81, 0.5276, 0.1884], ["O", "1a", 0.9563, 0.1883, 0.8686], ["O", "1a", 0.957, 0.1844, 0.3671]], "relaxed_in": "r²SCAN", "starting_structure": "a calculated one from the Materials Project"}, "ground_state": {"method": "r²SCAN", "program": "our DFT code", "energy_above_hull_meV_per_atom": 20, "magnetic_order": "none"}, "run_times": {"this_property": ["Our DFT code, r²SCAN single point with density of states (38 atoms, 75 k-points, 500-point k-mesh for the density of states): 5.6 min on 16 vCPUs (AMD EPYC)."]}}